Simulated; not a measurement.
{"formula": "K5RhO4F2", "space_group": "Amm2", "property": "refractive index and optical absorption", "method": {"name": "r²SCAN by independent particles, moved to HSE06's gap, without excitons, local fields, phonons or spin–orbit coupling", "program": "dft"}, "notes": ["If this gap lies between the filled and the empty d levels of Rh, excitations within that shell can absorb light far below it.", "The onsets share the error of HSE06's gap. In our tests on 13 compounds of Ru, Rh or Os without moments, to which it gave under 2.3 eV, HSE06's gap was always wider than the measured one, by 0.35 eV on average.", "Coordinates of k are in the reciprocal axes of the conventional cell.", "The remaining notes are on the crystal's structure and ground state.", "In our tests on compounds of Rh, Ir, Pd, Pt or Au with oxygen or a halogen, the gap in r²SCAN was typically 30 to 50% narrower than HSE06's, which may itself be too wide."], "caution": "Some of these results are doubtful; see the notes after them.", "values": {"refractive_index_at_long_wavelengths": 1.69, "electronic_permittivity": 2.86, "refractive_index_at_589_nm": 1.77, "refractive_index_at_589_nm_by_polarisation": {"along a": 1.77, "along b": 1.73, "along c": 1.81}, "birefringence_at_long_wavelengths": 0.052, "birefringence_at_589_nm": 0.082, "abbe_number": null, "onset_of_direct_absorption_at_1_per_μm_eV": 2.64, "onset_above_band_gap_eV": 0.05, "onset_of_direct_absorption_at_10_per_μm_eV": 2.66, "direct_absorption_at_589_nm_per_μm": 0, "efficiency_of_an_ideal_solar_cell_0.5_μm_thick_by_direct_absorption_percent": 8.9}, "structure": {"cell": {"a": 7.75, "b": 9.436, "c": 6.322}, "sites": [["K", "2a", 0, 0, 0], ["K", "8f", 0.2602, 0.1904, 0.4909], ["Rh", "2b", 0.5, 0, -0.0015], ["O", "4c", 0.3051, 0, 0.1601], ["O", "4e", 0.5, 0.1472, 0.804], ["F", "4d", 0, 0.2179, 0.7486]], "relaxed_in": "r²SCAN", "starting_structure": "a calculated one from the Alexandria database"}, "ground_state": {"method": "r²SCAN", "program": "dft", "energy_above_hull_meV_per_atom": 65, "magnetic_order": "none"}, "notes_on_the_results": {"notes": ["The shift to HSE06's gap, of 1.40 eV, is probably set by d or f levels. It would then be false for the other transitions, and this spectrum far from the real one.", "Every transition is moved up by 1.40 eV, which makes the least direct gap 2.64 eV, as in HSE06. The band gap in HSE06 is 2.58 eV, and without phonons nothing is absorbed between the two.", "The transition across r²SCAN's least direct gap, at a point near k = (0, 0, 0.32), is weak: its Kane energy 2|p|²/m is 0.03 eV, as a mean over polarisations (0.00 along a, 0.00 along b and 0.08 along c). That is summed over the 2 transitions within about 0.03 eV of the lowest. No transition at that point up to 3.0 eV higher has a mean Kane energy of 1 eV. But absorption is strong just above that gap, so the transition across the least direct gap doesn't describe the edge.", "The polarisations' onsets lie close together: their spread, from where one reaches 1 per μm to where all do, is 0.05 eV.", "Up to 10 eV, the mean ε₂, smoothed by 0.1 eV, has 7 peaks, of which the lowest in energy and the most prominent are 1.5 at 3.1 eV, 3.6 at 6.3 eV, 3.0 at 7.2 eV and 2.6 at 8.3 eV.", "The mean index rises by 0.1797 from 656 to 486 nm, for an Abbe number of 4.3, which doesn't count, since the crystal absorbs at or near those wavelengths.", "Sunlight (AM1.5G) offers 5.2 mA/cm² above the band gap of 2.58 eV, of which a film 500 nm thick on a mirror, with no reflection at its front, absorbs 4.2 by direct transitions. With only the radiative loss of a perfect absorber with that gap, a film's efficiency would be 8.9%. That is as uncertain as the absorption near the edge.", "The shift exceeds the gap that it corrects, so the strength of the absorption near the edge is uncertain."], "on_the_method": {"known_error": "In our test on pyrite, in which so large a shift was set by d levels, this method put the edge of absorption over 1 eV too high."}}, "run_times": {"this_property": ["HSE06 single point with band energies (12 atoms, 84 k-points, bands at 6 k-points): 35 s on 16 vCPUs (Intel Xeon).", "r²SCAN single point with independent-particle optics (12 atoms, 96 k-points, 48-point k-mesh for the optics, 101 bands, k·p interpolation between the k-points): 63 s on 4 vCPUs (Intel Xeon).", "r²SCAN single point with independent-particle optics (12 atoms, 96 k-points, 1 k-point for the optics, 23 empty bands): 39 s on 4 vCPUs (Intel Xeon).", "Together these used 16 vCPU-minutes."]}}